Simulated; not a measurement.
{"formula": "LaY3Pd12", "space_group": "P4/mmm", "property": "optical response and colour of a metal", "method": {"name": "r²SCAN", "program": "dft", "known_error": "In our tests on 21 metals, its reflectance near 633 nm missed the measured one by 4 percentage points in the median, but by 19 to 28 in copper, TiN and AuAl₂, and in an earlier test by 38 in VN."}, "notes": ["The spectrum is that of independent particles, without local fields or spin–orbit coupling. The free electrons' damping isn't calculated, but taken as 0.1 eV. The transitions between bands are smeared by 0.1 eV, and their lifetimes, which would smooth peaks and dips, are left out.", "A reflectance is a flat surface's at normal incidence, and the colour is that of its mirror reflection in daylight. They and ε are means over polarisations. The film is free-standing and has that mean ε, and the sunlight is AM1.5G. The sphere is far smaller than the wavelength, and a value for a range is a mean over photon energy.", "r²SCAN misplaces the f levels of La, so the transitions from or to them are unreliable.", "The lowest plasmon is taken as the first energy at which ε₁ rises through zero with an ε₂ under 2, or under 5 if that zero is sharp. The strongest peak of energy loss can lie far higher."], "values": {"unscreened_plasma_energy_of_free_electrons_eV": 4.29, "least_unscreened_plasma_energy_over_polarisations_eV": 4.15, "polarisation_of_plasmon_and_onset": "none, as they are those of the mean ε", "lowest_plasmon_eV": 1.01, "interband_onset_eV": null, "width_of_clear_window_above_plasmon_eV": 0.0, "reflectance_percent": {"450 nm": 57, "550 nm": 50, "633 nm": 43, "650 nm": 42}, "permittivity_at_633_nm": {"ε1": 17, "ε2": 12}, "interband_ε2": {"0.5 eV": 6.2, "0.75 eV": 1.9, "1 eV": 1.2, "1.25 eV": 3.1, "1.5 eV": 11, "2 eV": 13, "3 eV": 21, "5 eV": 11}, "colour_CIELAB": {"L*": 75, "a*": -1, "b*": -7, "C*": 7}, "sunlight_absorbed_by_an_opaque_piece_percent": 52, "daylight_through_a_10_nm_film_percent": 20, "width_of_hyperbolic_range_eV": 0.0, "absorption_of_a_small_sphere_in_water_um2_per_um3": {"400 to 700 nm": 8.2, "700 to 1350 nm": 6.3}, "mean_interband_ε2_from_800_to_2500_nm": 3.8}, "structure": {"cell": {"a": 4.121, "c": 16.49}, "sites": [["La", "1a", 0, 0, 0], ["Y", "1b", 0, 0, 0.5], ["Y", "2g", 0, 0, 0.2538], ["Pd", "1c", 0.5, 0.5, 0], ["Pd", "1d", 0.5, 0.5, 0.5], ["Pd", "2h", 0.5, 0.5, 0.2526], ["Pd", "4i", 0, 0.5, 0.1299], ["Pd", "4i", 0, 0.5, 0.3765]], "relaxed_in": "r²SCAN", "starting_structure": "a calculated one from the Alexandria database"}, "ground_state": {"method": "r²SCAN", "program": "dft", "energy_above_hull_meV_per_atom": 1, "magnetic_order": "none"}, "notes_on_the_results": {"notes": ["The free electrons' plasma energy is 4.29 eV (4.4 across c and 4.1 along c). With the transitions between bands, the lowest plasmon lies at 1.01 eV, where the mean ε₁ rises through zero and ε₂, with the free electrons' part, is 3.0. With such a loss a zero counts only if its width is under a fifth of its energy, and this one's width is 0.11 eV, which depends on the assumed damping.", "Up to 8 eV, the mean ε₂ of the transitions between bands has local peaks of 29 at 2.7 eV and 15 at 4.3 eV. It is already over 1 at 0.3 eV, the lowest energy that is looked at, so no onset is given. It is over 1 at the plasmon, so no clear window, in which it would stay under 1, opens there.", "Between 0.5 and 5 eV, a small sphere of it in water absorbs with its most prominent peak at 0.95 eV, where its cross-section for each volume is 30 μm² per μm³ and ε is −3.2 + 3.3i for the polarisation that absorbs most. By 5 eV that cross-section has risen further, to 48. The sphere's plasmon needs ε₁ near −3.5 and a small ε₂.", "From 2.79 eV to 2.87 eV, ε₁ is negative for one polarisation and positive for another. But to count as hyperbolic it has to be larger in size than ε₂ in both, and no such range is 0.05 eV wide. Within that stretch it comes nearest at 2.83 eV, where ε is 1.9 + 28i across c and −1.7 + 26i along c."]}, "run_times": {"this_property": ["r²SCAN single point with independent-particle optics (16 atoms, 256 k-points, 128-point k-mesh for the optics, 302 bands, k·p interpolation between the k-points): 7.5 min on 4 vCPUs (Intel Xeon)."]}}